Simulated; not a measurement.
{"formula": "Li2SiO3", "space_group": "Cmc2_1", "property": "relaxed structure and ground state", "method": {"name": "r²SCAN", "program": "ABINIT 10.8.3", "in_general": "The crystal is relaxed with density functional theory in ABINIT, a plane-wave PAW code, using r²SCAN, a meta-GGA functional, with spin. DFT starts from a learned potential's guess (PET-MAD or PET-OMat) where that lies near the starting structure, and from the starting structure too where the guess goes far. A few collinear magnetic orders are tried wherever a moment survives, and the relaxation keeps the starting symmetry unless such an order lowers it. All this is at 0 K, for perfectly ordered crystals, without zero-point energy, spin–orbit coupling, a Hubbard U or long-range dispersion forces. ABINIT's PAW files are the JTH set, which was made with PBE.", "caveats": ["With this program's PAW files, the formation energies of some oxides, nitrides and fluorides lay 0.04 to 0.07 eV per atom from another program's in tests."]}, "structure": {"cell": {"a": 9.359, "b": 5.367, "c": 4.658}, "sites": [["Li", "8b", 0.1741, 0.1562, 0], ["Si", "4a", 0, 0.3284, 0.4965], ["O", "4a", 0, 0.386, 0.8497], ["O", "8b", 0.1447, 0.1905, 0.4141]], "relaxed_in": "r²SCAN", "starting_structure": "a measured one from the Crystallography Open Database", "before_relaxation": {"space_group": "Cmc2_1", "cell": {"a": 9.394, "b": 5.404, "c": 4.649}, "sites": [["Li", "8b", 0.1737, 0.1551, 0], ["Si", "4a", 0, 0.3297, 0.4936], ["O", "4a", 0, 0.3857, 0.8485], ["O", "8b", 0.1446, 0.1923, 0.4132]]}}, "values": {"volume_Å3_per_atom": 9.75, "density_g_per_cm3": 2.55, "formation_energy_eV_per_atom": -2.747, "band_gap_eV": 6.08, "least_direct_gap_eV": 6.39, "magnetic_order": "none"}, "measured": ["Measured at 298 K: a = 9.394 Å, b = 5.404 Å and c = 4.649 Å (Arima et al., Journal of the Ceramic Society of Japan, 2023; COD 1572506). The relaxed volume is 0.9% smaller. In the measured cell, the relaxed fractional coordinates put every atom within 0.02 Å of its measured place."], "notes_on_the_results": {"notes": ["Relaxed Li₂SiO₃: space group Cmc2_1, 12 atoms in the primitive cell, 9.75 Å³ per atom, 2.55 g/cm³", "Neighbours: Li has 4 O at 1.92 to 2.16 Å [LiO₄ tetrahedron, uneven bonds, angles 99 to 120°; 1 more O at 2.75 Å]. Si has 4 O (2 at 1.59, 1 at 1.67 and 1 at 1.68 Å) [SiO₄ tetrahedron, angles 103 to 117°]. O1 has 2 Si at 1.67 and 1.68 Å (125° apart) and 2 Li at 2.16 Å. O2 has 1 Si at 1.59 Å and 3 Li (1 at 1.92, 1 at 1.93 and 1 at 1.96 Å). The shortest Li–Li distance is 2.87 Å, Si–Si 2.97 Å and Li–Si 2.98 Å.", "Formation energy: −2.747 eV per atom, from bcc Li (space group Im-3m), Si (space group Fd-3m) and O₂ molecules.", "Magnetism: no moments survive from a start with parallel spins.", "Band gap (r²SCAN): 6.08 eV, indirect, from the zone-boundary point k = (0, 0, 0.5) to Γ. The least direct gap is 6.39 eV, at Γ. Here k is in the reciprocal axes of the conventional cell."]}, "run_times": {"this_calculation": ["ABINIT, r²SCAN single point, 2 runs (12 atoms): 96 s (48 k-points, spin-polarised, light settings) and 1.9 min (200 k-points) on 16 vCPUs (AMD EPYC).", "The learned potential PET-OMat, finite-difference Hessian to precondition DFT's relaxation (12 atoms): 12 s on 4 vCPUs (AMD EPYC).", "ABINIT, r²SCAN relaxation (12 atoms, 48 k-points, 2 steps): 1.7 min on 16 vCPUs (AMD EPYC).", "ABINIT, r²SCAN single point with band energies (12 atoms, 96 k-points, bands at 137 k-points): 3.2 min on 16 vCPUs (AMD EPYC).", "Together these used 2.2 vCPU-hours."]}}